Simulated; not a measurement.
{"series": "on hydroxylated α-Al₂O₃(0001), with 15.3 bridging OH per nm²: Ti(OiPr)₄ loses one OiPr after another, the first as it arrives from the gas", "what_changes": "the number of ligands already lost", "about": "These values are gathered from the members' own records, and the series may have further members that aren't given here. A pair of members is compared in the methods that have both. The methods disagree on it if two put it in opposite orders, each by more than any stated margin, and it's otherwise too close to tell if one is within that margin. Signs are counted likewise. A percentage is null where the mean size is within the margin. Agreement between methods doesn't show that they're right.", "quantities": [{"quantity": "the barrier from the lowest earlier minimum on the surface to the saddle, in eV", "methods_and_checks": ["Plane-wave PAW DFT on slabs in VASP 6.6.1, with no zero-point terms. A learned potential proposed the structures, r²SCAN+rVV10 converged them, and any other method is a single point on those. This sort of step missed our check against measurements. Against 4 measured apparent activation energies, of silanes with silica's OH and of water with Al–CH₃, with zero-point terms added, r²SCAN+rVV10 was off by 0.27 eV on average (31% of their mean size), and too low in 2. On the same structures the error was 0.26 eV (30%) in HSE06-D3(BJ), 0.28 eV (33%) in rev-vdW-DF2, 0.48 eV (56%) in RPBE. Of 5 differences over 0.3 eV between those cases, r²SCAN+rVV10 had the right sign in 3, and was off by 0.45 eV (55%) on average. One reference was measured in supercritical CO₂, and one is our slope through two measured rates. No barrier of a metal precursor, or on a nitride, was checked. As a rough test of energies, one molecule's ligand exchanges in r²SCAN+rVV10 released this share of a whole cycle's measured heat, which includes the film's condensation: 72% for Al₂O₃. These checks, and any counts of repeated searches, are from calculations in our DFT code, another code. On our DFT code's structures for 81 cases, VASP's barriers and energies differed from that code's by a mean 0.016 eV in r²SCAN+rVV10 (1.4% of their mean size), by 0.009 eV or less in HSE06-D3(BJ) and RPBE (under 1%), and by 0.031 eV in rev-vdW-DF2 (3%). In the 38 quickest of 64 cases that were repeated whole, r²SCAN+rVV10's values differed by a median 0.013 eV (1%). But three of those searches ended with another path or site, and had values up to fourfold, or 1.5 eV, apart. RPBE has no dispersion term, so can put a state that dispersion binds, as it does a large adsorbed molecule, far too high. The methods' agreement is therefore also counted without it."], "members": [{"member": "1", "note": "Its own record lists a doubt. Its largest rise ends at a product far above its lowest.", "r²SCAN+rVV10": 0.49, "HSE06-D3(BJ)": 0.51, "rev-vdW-DF2": 0.46, "RPBE": 0.54}, {"member": "2", "r²SCAN+rVV10": 0.37, "HSE06-D3(BJ)": 0.38, "rev-vdW-DF2": 0.33, "RPBE": 0.44}], "agreement": {"margin": 0.03, "all methods but RPBE": {"on_each_member's_sign": {"agree": 2, "disagree": 0}, "on_each_pair's_order": {"agree": 1, "disagree": 0}}, "all methods": {"on_each_member's_sign": {"agree": 2, "disagree": 0}, "on_each_pair's_order": {"agree": 1, "disagree": 0}}, "HSE06-D3(BJ) against r²SCAN+rVV10": {"on_each_member's_sign": {"agree": 2, "disagree": 0}, "on_each_pair's_order": {"agree": 1, "disagree": 0}, "mean_difference": 0.015, "mean_absolute_difference_as_percent_of_the_mean_size": 3.5, "mean_absolute_difference_in_changes_between_members_as_percent_of_their_mean_size": 8.3}, "rev-vdW-DF2 against r²SCAN+rVV10": {"on_each_member's_sign": {"agree": 2, "disagree": 0}, "on_each_pair's_order": {"agree": 1, "disagree": 0}, "mean_difference": -0.035, "mean_absolute_difference_as_percent_of_the_mean_size": 8.1, "mean_absolute_difference_in_changes_between_members_as_percent_of_their_mean_size": 8.3}, "RPBE against r²SCAN+rVV10": {"on_each_member's_sign": {"agree": 2, "disagree": 0}, "on_each_pair's_order": {"agree": 1, "disagree": 0}, "mean_difference": 0.06, "mean_absolute_difference_as_percent_of_the_mean_size": 14.0, "mean_absolute_difference_in_changes_between_members_as_percent_of_their_mean_size": 16.7}}}, {"quantity": "the largest rise on the whole way from the reactants to the products, any desorption included, in eV", "methods_and_checks": ["Plane-wave PAW DFT on slabs in VASP 6.6.1, with no zero-point terms. A learned potential proposed the structures, r²SCAN+rVV10 converged them, and any other method is a single point on those. This sort of step missed our check against measurements. Against 4 measured apparent activation energies, of silanes with silica's OH and of water with Al–CH₃, with zero-point terms added, r²SCAN+rVV10 was off by 0.27 eV on average (31% of their mean size), and too low in 2. On the same structures the error was 0.26 eV (30%) in HSE06-D3(BJ), 0.28 eV (33%) in rev-vdW-DF2, 0.48 eV (56%) in RPBE. Of 5 differences over 0.3 eV between those cases, r²SCAN+rVV10 had the right sign in 3, and was off by 0.45 eV (55%) on average. One reference was measured in supercritical CO₂, and one is our slope through two measured rates. No barrier of a metal precursor, or on a nitride, was checked. As a rough test of energies, one molecule's ligand exchanges in r²SCAN+rVV10 released this share of a whole cycle's measured heat, which includes the film's condensation: 72% for Al₂O₃. These checks, and any counts of repeated searches, are from calculations in our DFT code, another code. On our DFT code's structures for 81 cases, VASP's barriers and energies differed from that code's by a mean 0.016 eV in r²SCAN+rVV10 (1.4% of their mean size), by 0.009 eV or less in HSE06-D3(BJ) and RPBE (under 1%), and by 0.031 eV in rev-vdW-DF2 (3%). In the 38 quickest of 64 cases that were repeated whole, r²SCAN+rVV10's values differed by a median 0.013 eV (1%). But three of those searches ended with another path or site, and had values up to fourfold, or 1.5 eV, apart. RPBE has no dispersion term, so can put a state that dispersion binds, as it does a large adsorbed molecule, far too high. The methods' agreement is therefore also counted without it."], "members": [{"member": "1", "note": "Its own record lists a doubt. Its largest rise ends at a product far above its lowest.", "r²SCAN+rVV10": 1.49, "HSE06-D3(BJ)": 1.36, "rev-vdW-DF2": 1.33, "RPBE": 0.54}, {"member": "2", "r²SCAN+rVV10": 0.78, "HSE06-D3(BJ)": 0.67, "rev-vdW-DF2": 0.68, "RPBE": 0.44}], "agreement": {"margin": 0.03, "all methods but RPBE": {"on_each_member's_sign": {"agree": 2, "disagree": 0}, "on_each_pair's_order": {"agree": 1, "disagree": 0}}, "all methods": {"on_each_member's_sign": {"agree": 2, "disagree": 0}, "on_each_pair's_order": {"agree": 1, "disagree": 0}}, "HSE06-D3(BJ) against r²SCAN+rVV10": {"on_each_member's_sign": {"agree": 2, "disagree": 0}, "on_each_pair's_order": {"agree": 1, "disagree": 0}, "mean_difference": -0.12, "mean_absolute_difference_as_percent_of_the_mean_size": 10.6, "mean_absolute_difference_in_changes_between_members_as_percent_of_their_mean_size": 2.8}, "rev-vdW-DF2 against r²SCAN+rVV10": {"on_each_member's_sign": {"agree": 2, "disagree": 0}, "on_each_pair's_order": {"agree": 1, "disagree": 0}, "mean_difference": -0.13, "mean_absolute_difference_as_percent_of_the_mean_size": 11.5, "mean_absolute_difference_in_changes_between_members_as_percent_of_their_mean_size": 8.5}, "RPBE against r²SCAN+rVV10": {"on_each_member's_sign": {"agree": 2, "disagree": 0}, "on_each_pair's_order": {"agree": 1, "disagree": 0}, "mean_difference": -0.645, "mean_absolute_difference_as_percent_of_the_mean_size": 56.8, "mean_absolute_difference_in_changes_between_members_as_percent_of_their_mean_size": 85.9}}}, {"quantity": "the reaction energy, in eV", "methods_and_checks": ["Plane-wave PAW DFT on slabs in VASP 6.6.1, with no zero-point terms. A learned potential proposed the structures, r²SCAN+rVV10 converged them, and any other method is a single point on those. This sort of step missed our check against measurements. Against 4 measured apparent activation energies, of silanes with silica's OH and of water with Al–CH₃, with zero-point terms added, r²SCAN+rVV10 was off by 0.27 eV on average (31% of their mean size), and too low in 2. On the same structures the error was 0.26 eV (30%) in HSE06-D3(BJ), 0.28 eV (33%) in rev-vdW-DF2, 0.48 eV (56%) in RPBE. Of 5 differences over 0.3 eV between those cases, r²SCAN+rVV10 had the right sign in 3, and was off by 0.45 eV (55%) on average. One reference was measured in supercritical CO₂, and one is our slope through two measured rates. No barrier of a metal precursor, or on a nitride, was checked. As a rough test of energies, one molecule's ligand exchanges in r²SCAN+rVV10 released this share of a whole cycle's measured heat, which includes the film's condensation: 72% for Al₂O₃. These checks, and any counts of repeated searches, are from calculations in our DFT code, another code. On our DFT code's structures for 81 cases, VASP's barriers and energies differed from that code's by a mean 0.016 eV in r²SCAN+rVV10 (1.4% of their mean size), by 0.009 eV or less in HSE06-D3(BJ) and RPBE (under 1%), and by 0.031 eV in rev-vdW-DF2 (3%). In the 38 quickest of 64 cases that were repeated whole, r²SCAN+rVV10's values differed by a median 0.013 eV (1%). But three of those searches ended with another path or site, and had values up to fourfold, or 1.5 eV, apart. RPBE has no dispersion term, so can put a state that dispersion binds, as it does a large adsorbed molecule, far too high. The methods' agreement is therefore also counted without it."], "members": [{"member": "1", "note": "Its own record lists a doubt. Its largest rise ends at a product far above its lowest.", "r²SCAN+rVV10": 0.91, "HSE06-D3(BJ)": 0.84, "rev-vdW-DF2": 0.8, "RPBE": -0.19}, {"member": "2", "r²SCAN+rVV10": 0.75, "HSE06-D3(BJ)": 0.63, "rev-vdW-DF2": 0.66, "RPBE": -0.17}], "agreement": {"margin": 0.03, "all methods but RPBE": {"on_each_member's_sign": {"agree": 2, "disagree": 0}, "on_each_pair's_order": {"agree": 1, "disagree": 0}}, "all methods": {"on_each_member's_sign": {"agree": 0, "disagree": 2}, "on_each_pair's_order": {"agree": 0, "disagree": 0, "too_close_to_tell": 1}}, "HSE06-D3(BJ) against r²SCAN+rVV10": {"on_each_member's_sign": {"agree": 2, "disagree": 0}, "on_each_pair's_order": {"agree": 1, "disagree": 0}, "mean_difference": -0.095, "mean_absolute_difference_as_percent_of_the_mean_size": 11.4, "mean_absolute_difference_in_changes_between_members_as_percent_of_their_mean_size": 31.2}, "rev-vdW-DF2 against r²SCAN+rVV10": {"on_each_member's_sign": {"agree": 2, "disagree": 0}, "on_each_pair's_order": {"agree": 1, "disagree": 0}, "mean_difference": -0.1, "mean_absolute_difference_as_percent_of_the_mean_size": 12.0, "mean_absolute_difference_in_changes_between_members_as_percent_of_their_mean_size": 12.5}, "RPBE against r²SCAN+rVV10": {"on_each_member's_sign": {"agree": 0, "disagree": 2}, "on_each_pair's_order": {"agree": 0, "disagree": 0, "too_close_to_tell": 1}, "mean_difference": -1.01, "mean_absolute_difference_as_percent_of_the_mean_size": 121.7, "mean_absolute_difference_in_changes_between_members_as_percent_of_their_mean_size": 112.5}}}]}